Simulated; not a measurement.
{"formula": "NdAl3(BO3)4", "space_group": "R32", "property": "second-order optical susceptibility", "method": {"name": "r²SCAN perturbation theory to third order, for the electrons at low frequency with the ions held", "program": "Our DFT code, with our own scripts for the figures over directions", "known_error": "In our tests on 17 crystals with gaps over 1.5 eV in r²SCAN, a main entry was typically 15% from the one measured with infrared light and at worst 3 times it, in NaNO₂, and small entries were far rougher."}, "notes": ["The response has local fields but no excitons, and keeps r²SCAN's own gap, which is about 6.0 eV on its k-mesh, though a mesh can miss the band edges.", "d is half of χ⁽²⁾, in Voigt's notation with x along a and z along c. Symmetry, and Kleinman's at low frequency, gives the entries that aren't listed, and all change sign in the inverted crystal.", "A powder's d is Kurtz and Perry's root mean square over orientations, which ignores phase matching. The largest d is a size, without its sign.", "The tests that give the known error had no compound of Nd.", "The remaining notes are on the crystal's structure and ground state.", "Nd is calculated as trivalent, with its 4f electrons held in the core, so their moment and levels are left out. Its PAW file is pslibrary's, regenerated with an added f projector that was set by agreement with VASP.", "The gap in r²SCAN is usually too narrow, but the 4f levels that are left out, above all Pr's and Tb's, can really lie inside a wide gap, and make the real one narrower still."], "structure": {"cell": {"a": 9.34, "c": 7.308}, "sites": [["Nd", "3a", 0, 0, 0], ["Al", "9d", 0.4437, 0, 0], ["B", "3b", 0, 0, 0.5], ["B", "9e", 0.5588, 0, 0.5], ["O", "9e", 0.1487, 0, 0.5], ["O", "9e", 0.4101, 0, 0.5], ["O", "18f", 0.0339, 0.8133, 0.1927]], "relaxed_in": "r²SCAN", "starting_structure": "a calculated one from the Materials Project"}, "values": {"powder_d_pm_per_V": 1.39, "largest_d_with_pump_and_harmonic_polarised_alike_pm_per_V": 2.01, "light_polarised_for_that_d": "along a", "d_pm_per_V": {"d11": -2.01}, "refractive_indices_for_light_polarised": {"across c": 1.793, "along c": 1.718}, "miller_ratio_pm_per_V": 0.145}, "measured": ["Measured: refractive index 1.79 (huntite, in the basal plane).", "Measured: refractive index 1.72 (huntite, along c)."], "ground_state": {"method": "r²SCAN", "program": "our DFT code", "energy_above_hull_meV_per_atom": 0, "magnetic_order_without_4f_moments": "none"}, "notes_on_the_results": {"notes": ["Miller's ratio is the powder's d over the cube of the mean linear susceptibility. The run bounds its own numerical error at 0.03 pm/V in an entry of d."]}, "run_times": {"this_property": ["Our DFT code, r²SCAN DFPT Raman tensors and χ⁽²⁾ with their ground state (20 atoms, 3×3×3 k-mesh, 4×4×4 k-mesh for the field's response in a reduced basis): 5.8 min on 16 vCPUs (AMD EPYC)."]}}